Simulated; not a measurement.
{"formula": "SrCaPb", "space_group": "Pnma", "property": "electronic permittivity and Born charges", "method": {"name": "HSE06 perturbation theory, with the ions held, on the structure from r²SCAN", "program": "dft", "known_error": "In our tests of HSE06 on 19 crystals without moments, the electronic permittivity was typically 2% from the measured one, and at worst 35% too low."}, "notes": ["The structure's stability wasn't tested in HSE06.", "The values leave out spin–orbit coupling.", "The remaining notes are on the crystal's structure and ground state.", "Without spin–orbit coupling, the gap in r²SCAN of a compound of Pb, Bi or Po can be far wider than the real one, as it is in PbTe and Bi₂Te₃.", "With spin–orbit coupling a gap in r²SCAN is usually too narrow, so it needn't be nearer the real one than the gap without."], "caution": "Some of these results are doubtful; see the notes after them.", "values": {"electronic_permittivity": null, "refractive_index": null, "principal_refractive_indices": null, "birefringence": null, "reflectance_below_the_gap": null, "electronic_polarisability_Å3_per_formula_unit": null, "electronic_permittivity_tensor": null, "born_charges_e": null}, "structure": {"cell": {"a": 8.515, "b": 5.21, "c": 9.663}, "sites": [["Sr", "4c", 0.0209, 0.25, 0.1819], ["Ca", "4c", 0.1487, 0.25, 0.5715], ["Pb", "4c", 0.2648, 0.25, 0.8919]], "relaxed_in": "r²SCAN", "starting_structure": "a measured one from the Crystallography Open Database"}, "ground_state": {"method": "r²SCAN", "program": "dft", "energy_above_hull_meV_per_atom": 0, "magnetic_order": "none"}, "notes_on_the_results": {"notes": ["The numbers that follow are only as calculated, and are too unsure to count as results. The response to a field didn't converge with the k-points of our usual mesh, and no finer one was run.", "Electronic permittivity ε∞, with the ions held: 14.34 along a, 13.24 along b and 13.69 along c, with a mean of 13.75. Well below the gap and above the vibrations, the mean gives a refractive index of 3.709, and the birefringence is 0.148.", "Born charges in e, as means over directions: Sr +2.20 (principal values +2.01, +2.23 and +2.36), Ca +1.47, Pb −3.67.", "Where the gap without exact exchange is narrow or closed, as it is here, HSE06's electronic permittivity can be far off."]}, "run_times": {"this_property": ["HSE06 single point (12 atoms, 24 k-points): 23 s on 16 vCPUs (AMD EPYC).", "HSE06 DFPT permittivity and Born charges with their ground state (12 atoms, 24 k-points): 22 min on 32 vCPUs (AMD EPYC).", "Together these used 12 vCPU-hours."]}}